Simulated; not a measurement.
{"film": "MoSi2", "face": "tetragonal MoSi₂(110)", "precursor": "Mo(C6H6)2", "co_reactants": ["SiH2I2"], "abbreviations": {"C6H6": "benzene, C6H6"}, "about": "A calculated cycle of thermal atomic layer deposition (ALD), in growth on one face of the film itself, so it says nothing of nucleation on another material. Its values are calculated, and use a measurement only where they say so. The precursor and the process may never have been tried, and volatility wasn't calculated. * marks an adsorbed species, (g) a gas and (s) a solid. Formulas show which atoms are joined, and no multiple bonds.", "caveat": "In rev-vdW-DF2's tests of this slab with Cl, CO and an adatom, a finer k-mesh than the energies' moved an energy of adsorption by up to 0.005 eV (0.2%), a wider cell (where the site was the same) by 0.007 eV (0.3%), and more held layers by 0.04 eV (2.1%), where the percentages are of those energies' mean size. The film is taken to be this form of the crystal, though it may grow in another, or be amorphous.", "series": ["Thermal ALD on tetragonal MoSi₂(110) with SiH2I2, in which the metal's precursor changes", "Thermal ALD on tetragonal MoSi₂(110) from Mo(C6H6)2, in which the co-reactant changes", "Thermal ALD from Mo(C6H6)2 and SiH2I2, in which the film or its face changes"], "conditions": "Mo(C6H6)2 at 10 Pa for 2 s, then SiH2I2 at 100 Pa for 10 s, each followed by 5 s in vacuum.", "method": {"slab": "The slab was cut from the crystal at rev-vdW-DF2's lattice (a = 3.215, c = 7.867 Å), and is 6.8 Å thick, with its lowest 50% of atoms held and Mo and Si outermost. In rev-vdW-DF2 its surface energy is 8% above that of the lowest face that was tried, (112), at chemical potentials midway between those of the film's equilibria with its two neighbouring solids.", "dft": "Plane-wave PAW DFT in our DFT code. Each adsorbed fragment and each step was calculated alone on a slab about 11 to 14 Å wide. Learned potentials proposed poses and paths, and rev-vdW-DF2 gave the structures and the adsorbates' harmonic vibrations. r²SCAN+rVV10, optB88-vdW and RPBE are single points on those. optB88-vdW is close kin to rev-vdW-DF2, so their agreement shows little. RPBE has no dispersion, and can leave a molecule unbound on those structures, which acts as a false barrier to its landing, so its kinetics means little for bulky precursors.", "network": "The steps were listed by rule: the loss of each ligand, the scissions of small fragments, chosen transfers of H and of ligands, and the ways to volatile products. A step outside that list may be faster. A metal complex or silane that any of our cycles doses is taken only in the pose in which it lands, even where a step makes it on the face. Some have a form that is lower by 0.2 to about 2 eV, so such a step can be far too slow. A larger ligand breaks down only by the one or two routes that a rough search with the learned potential PET-MAD found easiest, and takes H in one order. That choice matters: for one Ru precursor, adding other cycles' carbon fragments cut the growth 7 to 600 times, and the precursor's own deposition thousands of times.", "rates": "Harmonic transition-state theory, on the adsorbates' own modes less a saddle's lowest, with those under 50 cm⁻¹ raised to that, and ideal gases with their full entropy. There's no tunnelling, and equivalent paths count once. Diffusion and a molecule's landing in its adsorbed state are assumed to have no barrier. An atom joins or leaves a solid, with no barrier, as a bare adatom. On a flat face a lone one usually lies well above the solid, so the last ligand may leave more easily at a real step or island. A metal atom can also do so with one of the face's O, as at a kink, and in a further run with one halogen. Either can give etching, which may or may not be real. Where DFT's layers of a compound film's own elements, or of Al or Zn, gather into islands, atoms also pass straight between those and the solids, which can speed etching as well as growth, though a step's values are a lone adatom's. Other atoms first have to leave theirs.", "simulation": "Our own mean-field rate equations, with 15 sites a nm² and nothing fitted to measurements, ran from the clean face for up to 100 cycles. Residues can go on building up for thousands, so even a growth that isn't marked as still changing may later fall, or stop. By-products never return, one with a metal, Si or B but no C or H leaves no faster than its vapour pressure in that functional allows (where it isn't also a reactant, and the calculated solids and 100 Pa of O2 can make it up; RPBE's is often many powers of ten above the others', and can give false etching), and the face keeps its structure. In a cycle, residues stay on top and block the face, and a solid that their chemical potentials favour is only noted. The precursor was also run by itself, on the steps that all its cycles on this face share, and once more with its metal's carbides, nitrides, oxides and phosphides free to grow and one atomic layer of the film within reach. Any carbon of its own can also become graphite, with no barrier, in a third such run, and in no other. In those three its own O, and its N except on a nitride, are crowded as its other fragments are. No other solid has a surface of its own, so the model can miss the growth of an oxide that ends a real window. The cycles ended sooner only where they repeated exactly, or were very slow to integrate. Any others are marked as still changing if their deposit varied by over 5% plus 0.005 atoms a nm² in the last 30, unless they swing. A swing's mean can depend on the time steps. The metal and each calculated compound of the film's two elements can grow, with no barrier to nucleation or to mixing, though a bare metal atom reaches a compound only through its pure solid, and one atomic layer of the earlier film can react in each cycle, or in the whole of a reactant's run by itself. Many windows rest on that depth. Si or B that nothing takes up stays adsorbed, so its dose limits itself by assumption. Bare foreign adatoms that are under 1e-20 a site name no solid, unless the face also holds islands of them, or bare carbon chains.", "crowding": "A fragment's binding weakens as in DFT's layers of it, or of one with the same two or more atoms other than H, and steeply beyond the densest, which a small cell can make too sharp for a large ligand. Any other, and NH3, is raised by the layer's spreading pressure times its van der Waals footprint, and if it's volatile by at most its binding. Any attraction in DFT's layers is left out, unless single atoms gather into islands. A gas with a calculated vapour pressure counts as volatile above 1e-4 Pa, a sharp switch that can itself start or stop the growth. Only this cycle's own layers lend their curves, so another cycle on this face may crowd the same fragment differently. A molecule that may lie on top of the layer takes almost no room, so one that evaporates slowly can pile up past a layer. A metal complex's saddle is raised as its reactants are, and any other by the mean of its two sides. There are no hydrogen bonds between unlike species, so NH3 and H2O are hindered too much. In 5678 of our rev-vdW-DF2 calculations of a fragment or a saddle in a layer of another, made after this rule was chosen, the mean rise was 0.52 eV, and 0.80 eV by this rule, whose mean error was 0.50 eV (77% of the rises' mean size). 40% of those layers were of O, CO, Cl or F, and 75% on pure metals. A full layer can jam, since a step's products need their whole size in it, which can give a false lack of growth. Growth can be very sensitive to those sizes: making one residue 7% smaller cut one cycle's a hundredfold, and giving fragments that differ only in H their own sizes, in place of one, moved some onsets by over 200 K, in several functionals alike. The model also assumes that H crowds only H, that bare metal atoms crowd only each other, that a co-reactant's own O, N, halogen, Si, B, Al or Zn species crowd only each other (but for O beside a halide or oxide precursor), and that all the rest crowd each other. In DFT's layers those groups do crowd each other. The assumption stands in for a real layer's defects and for reactions on top of it, so the groups' amounts can add up to more than a real face holds. One further run has a single group. Where a layer was calculated in two cells, and its lone fragment binds more strongly in the wider one than in the narrower, that gain is left out, as is any smaller repulsion."}, "checks_against_measurements": ["This model missed our pass mark against published processes (70% of each outcome right, and temperatures within 50 K, better than guessing their median and 75% in order). So did an earlier version, whose cases guided its changes. It ran at its own doses, on flat faces, and is fitted to no case, but wasn't built blind to any. Growth counted, self-limited or not, at any temperature that the paper tried, unless one foreign solid stayed favoured. The figures are rev-vdW-DF2's. Its new cases are too few for a pass. Of 6 processes that grew the metal, it grew it in 3, but all of those are just old cases with one more dose. In 6 that grew an oxide or a nitride, it grew no metal, but nothing else either. For 7 precursors, its temperatures of decomposition were a mean 219 K from the published ones (42% of the absolute temperature; +162 K with its sign), or 120 K (23%; +40 K) if their carbon can become graphite, against 85 K for guessing their median. Many of the published ones are only upper bounds, and one is disputed. On the old cases, which are no test of the changes, it grew the metal in 19 of the 24 that did (RPBE in 4, and rev-vdW-DF2 in 2 if every adsorbate crowds every other), and wrongly in 3 of the 11 that didn't. It was off by 78 K (16%; +58 K) in 18 lowest reported temperatures of growth, against 47 K for guessing, and by 267 K (50%; +255 K) in 8 of decomposition, or 126 K (24%; +37 K) with graphite, against 86 K. Temperatures outside 50 to 650 °C count as those ends, and without graphite 9 of the 15 precursors didn't decompose below 650 °C. Most of the processes that grew the metal burn the ligands of Ru, Rh or Ir, and none confirms the model's growth from a chloride, or of a silicide or an aluminide.", "The model also missed our pass mark on published processes for Co, Cu, Ni, Pt, W and four nitrides, with no silicide or aluminide among them. They were listed beforehand, but the model was then changed after runs on closely related cycles, and a few weren't calculated. In rev-vdW-DF2 it grew the metal in 13 of 15 that did (7 if every adsorbate crowds every other, and 4 in RPBE), though two of those were only a Cu precursor's own decomposition. The count stayed at 13 until more of nitrogen's steps were added, which made it 14, but that came after these results had been seen, so the gain is no test. It grew the metal in just 2 of 12 more that had been set aside as poorer tests. It grew a conducting nitride in 2 of 10 that did, and only from 450 °C. Of 28 that gave an oxide, another nitride or nothing, it wrongly grew the conductor in 11 (4 with that crowding), and nothing in 14. With O₂ or O₃ as the only co-reactant, all 12 processes of Co, Cu, Ni and W really gave oxides, but it gave the metal in 7. It was off by a mean 122 K (23% of the absolute temperature; +89 K with its sign) in 11 lowest reported temperatures of growth, most of all on the nitrides, against 79 K for guessing their median. In 11 temperatures of decomposition, many only bounds and none on Cu or Ni, it was off by 264 K (51%; +264 K), or 135 K (26%; +84 K) with graphite, against 66 K. Those figures count as 650 °C the 2 that didn't grow below that, and the 7 that didn't decompose (1 with graphite).", "Against the tabulated enthalpies of 26 whole reactions of 12 precursors (halides, carbonyls and RuO₄), for each molecule of precursor, the mean absolute error was 1.57 eV (47% of the mean size) in rev-vdW-DF2, 1.59 (47%) in r²SCAN+rVV10, 1.94 (57%) in optB88-vdW and 1.76 (52%) in RPBE. Every one was too far uphill in every method, so the methods' spread doesn't show this error. VASP repeated three of them in all but RPBE, and was a further 0.05 to 0.36 eV uphill (2% to 13% of the error). In rev-vdW-DF2, 93 differences between them of over 0.3 eV (5.1 on average) were 15% off, and 95% had the right sign. So rev-vdW-DF2 missed our pass mark (0.5 eV and 15%). For 3 that burn two precursors' ligands, the mean absolute error was 5.53 eV (8.9% of the mean size) in rev-vdW-DF2, 4.46 (7.1%) in r²SCAN+rVV10, 5.67 (9.1%) in optB88-vdW and 4.88 (7.8%) in RPBE. So rev-vdW-DF2 missed our pass mark (the same).", "Against 15 barriers of small molecules on Ru, Rh, Ir and NiAl, derived from measurements (three are those of functionals that match molecular beams, one of them RPBE), the mean absolute error was 0.41 eV (46% of the mean size) in rev-vdW-DF2, 0.50 (55%) in r²SCAN+rVV10, 0.35 (39%) in optB88-vdW and 0.16 (18%) in RPBE. On average rev-vdW-DF2 put the 7 from the gas 0.56 eV (77%) too low, the 5 splittings on the surface 0.29 eV (31%) too low and the 3 recombinations 0.28 eV (22%) too high. In rev-vdW-DF2, 29 differences between them of over 0.2 eV (0.87 on average) were 58% off, and 86% had the right sign. So rev-vdW-DF2 missed our pass mark (0.2 eV and 25%, with differences under 50% off and 85% right in sign). RPBE met it. Trends between faces are barely tested. No measured case had a halogen, a precursor or a large ligand, or was on Mo or a silicide.", "Against 9 binding energies of H, O and small molecules on Ru, Rh and Ir, derived from measurements, the mean absolute error was 0.33 eV (29% of the mean size) in rev-vdW-DF2, 0.49 (43%) in r²SCAN+rVV10, 0.33 (29%) in optB88-vdW and 0.29 (25%) in RPBE. In rev-vdW-DF2, all of them were too strong. RPBE's error is mostly that of NH₃ and two alkanes, which it binds too weakly or not at all. In rev-vdW-DF2, 7 differences between them of over 0.2 eV (0.61 on average) were 25% off, and 100% had the right sign. So rev-vdW-DF2 missed our pass mark (0.2 eV and 25%, with differences under 50% off and 85% right in sign). Trends between faces are barely tested. No measured case had a halogen, a precursor or a large ligand, or was on Mo or a compound."], "this_network": {"fragments": 82, "steps": {"with a saddle": 95, "with no saddle on their lowest proposed path": 2, "with an estimated top": 2, "dropped, since a fragment of theirs falls apart by itself": 1}, "layers": 12}, "how_steps_are_given": "Each functional's list is the reaction energy and the barrier (electronic, in eV), and log10 of the rate constant per second at 200, 300 and 400 °C. All are for the bare face, and count from reactants that lie apart, so crowding changes them. A rate is the constant times each reactant's coverage, and a landing's is for one site at its dose's pressure. The bonds and the prefactor are rev-vdW-DF2's, and the prefactor goes with the electronic barrier at 300 °C. The lists of fastest steps rank only scissions, chosen transfers and desorption, and not additions or most other reverse steps, which may be faster.", "cycle": {"simulation": "rev-vdW-DF2's at 400 °C", "outcome": "no growth of MoSi2, with solid C favoured", "route": "A closed route for one unit of film, which doesn't run at any useful rate. It's pieced together from the commonest steps in any of that simulation's cycles, with a preference for taking up a co-reactant and for ordinary by-products.", "net": {"reaction": "Mo(C6H6)2(g) + 4 SiH2I2(g) → MoSi2(s) + 2 C6H6(g) + 2 SiI4(g) + 4 H2(g)", "electronic energy, and free energy at 200, 300 and 400 °C with each gas at 1 bar, in eV": {"rev-vdW-DF2": [-3.27, -4.7, -4.98, -5.26], "r²SCAN+rVV10": [-3.19, -4.62, -4.89, -5.18], "optB88-vdW": [-2.96, -4.39, -4.67, -4.95], "RPBE": [-2.97, -4.4, -4.67, -4.95]}, "agreement": "The functionals agree on the sign at 300 °C, where they differ by up to 0.31 eV, or 6% of its mean size.", "by_other_methods": {"about": "Enthalpy at 298 K, partly from measurement. The gases and the solid's free atoms are in each method, in Gaussians, with rev-vdW-DF2's vibrations. The atoms condense by their elements' measured enthalpies of sublimation (CRC Handbook, 2000), and a compound forms from its elements in rev-vdW-DF2. It has no spin–orbit coupling, whose lowering of a heavy atom would put deposition further downhill. No rate or simulation uses it. Against the tabulated enthalpies of 12 reductions of gaseous halides and oxides by H₂, the mean absolute error was 0.46 eV (20% of the mean size) in ωB97M-V, 0.55 (23%) in ωB97M(2) and 0.35 (15%) in CCSD(T). So ωB97M-V missed our pass mark (0.5 eV and 15%). On the 26 reactions by which the slabs' methods were checked, the mean absolute error was 0.72 eV (21% of the mean size) in ωB97M-V, 0.85 (25%) in ωB97M(2) and 0.32 (9.4%) in CCSD(T). On the 3 that burn ligands, the mean absolute error was 1.68 eV (2.7% of the mean size) in ωB97M-V, 1.68 (2.7%) in ωB97M(2) and 0.32 (2.1%) in CCSD(T) (on the 1 that gave a value). No scored case had Rh or Ir.", "enthalpy_at_25_°C_eV": {"CCSD(T)": -3.57, "ωB97M-V": -3.76, "ωB97M(2)": -3.03}}}, "doses": [{"dose": "Mo(C6H6)2", "sum": "Mo(C6H6)2(g) + 2 Si* → MoSi2(s) + 2 cyclo[CCCHCHCHCH]* + 2 H2(g)", "steps": [{"step": "Mo(C6H6)2(g) → Mo(C6H6)2*", "rev-vdW-DF2": [-0.92, 0.0, 3.7, 3.7, 3.6], "r²SCAN+rVV10": [-0.98, 0.0, 3.7, 3.7, 3.6], "optB88-vdW": [-0.99, 0.0, 3.7, 3.7, 3.6], "RPBE": [0.3, 0.3, -3.5, -2.7, -2.1]}, {"step": "Mo(C6H6)2* → Mo(cyclo[CCHCHCHCHCH])(C6H6)* + H*", "rev-vdW-DF2": [-1.82, 0.39, 9.9, 10.4, 10.7], "r²SCAN+rVV10": [-1.85, 0.45, 9.3, 9.9, 10.3], "optB88-vdW": [-1.84, 0.45, 9.4, 9.9, 10.3], "RPBE": [-1.15, 0.61, 7.6, 8.5, 9.1], "bonds_at_the_saddle": "C–H 1.61 Å", "log10_prefactor": 13.8}, {"step": "Mo(cyclo[CCHCHCHCHCH])(C6H6)* → Mo(C6H6)* + cyclo[CCHCHCHCHCH]*", "rev-vdW-DF2": [0.03, 0.77, 4.7, 6.1, 7.2], "r²SCAN+rVV10": [-0.02, 0.81, 4.3, 5.8, 6.9], "optB88-vdW": [0.16, 0.73, 5.2, 6.5, 7.5], "RPBE": [0.25, 0.69, 5.6, 6.9, 7.8], "bonds_at_the_saddle": "Mo–C 2.99 Å", "log10_prefactor": 13.0}, {"step": "Mo(C6H6)* → Mo(cyclo[CCHCHCHCHCH])* + H*", "rev-vdW-DF2": [0.5, 1.02, 2.9, 4.5, 5.7], "r²SCAN+rVV10": [0.57, 1.11, 2.0, 3.8, 5.0], "optB88-vdW": [0.53, 1.13, 1.7, 3.5, 4.9], "RPBE": [0.75, 1.29, 0.0, 2.2, 3.7], "bonds_at_the_saddle": "C–H 1.71 Å", "log10_prefactor": 13.5}, {"step": "Mo(cyclo[CCHCHCHCHCH])* → Mo* + cyclo[CCHCHCHCHCH]*", "note": "Its top is the highest of several saddles.", "rev-vdW-DF2": [1.34, 1.42, -1.6, 0.9, 2.7], "r²SCAN+rVV10": [1.48, 1.59, -3.4, -0.6, 1.4], "optB88-vdW": [1.34, 1.44, -1.7, 0.8, 2.6], "RPBE": [1.63, 1.81, -5.7, -2.5, -0.2], "bonds_at_the_saddle": "Mo–C 3.11 Å", "log10_prefactor": 13.4}, {"step": "cyclo[CCHCHCHCHCH]* → cyclo[CCCHCHCHCH]* + H*", "times": "2", "rev-vdW-DF2": [-0.2, 0.34, 10.5, 11.0, 11.4], "r²SCAN+rVV10": [-0.21, 0.36, 10.3, 10.8, 11.2], "optB88-vdW": [-0.32, 0.33, 10.7, 11.2, 11.5], "RPBE": [-0.47, 0.26, 11.4, 11.7, 12.0], "bonds_at_the_saddle": "C–H 1.66 Å", "log10_prefactor": 14.0}, {"step": "2 H* → H2*", "times": "2", "rev-vdW-DF2": [-0.14, 0.15, 11.0, 11.3, 11.5], "r²SCAN+rVV10": [-0.21, 0.1, 11.5, 11.7, 11.8], "optB88-vdW": [-0.1, 0.22, 10.3, 10.7, 11.0], "RPBE": [-0.2, 0.11, 11.4, 11.6, 11.8], "bonds_at_the_saddle": "H–H 1.38 Å", "log10_prefactor": 12.6}, {"step": "H2* → H2(g)", "times": "2", "rev-vdW-DF2": [0.61, 0.61, 8.6, 9.6, 10.3], "r²SCAN+rVV10": [0.69, 0.69, 7.7, 8.9, 9.7], "optB88-vdW": [9.3, 10.1, 10.7], "RPBE": [0.38, 0.38, 11.1, 11.6, 12.0], "log10_prefactor": 15.0}, {"step": "Mo* → Mo(s)", "reaction_energy_eV": {"rev-vdW-DF2": -1.89, "r²SCAN+rVV10": -2.04, "optB88-vdW": -1.8, "RPBE": -1.8}}, {"step": "3 Mo(s) + Si* → Mo3Si(s)", "times": "1/3", "reaction_energy_eV": {"rev-vdW-DF2": -0.9, "r²SCAN+rVV10": -1.05, "optB88-vdW": -0.75, "RPBE": -0.99}}, {"step": "1/5 Mo3Si(s) + Si* → 3/5 MoSi2(s)", "times": "5/3", "reaction_energy_eV": {"rev-vdW-DF2": -0.26, "r²SCAN+rVV10": -0.3, "optB88-vdW": -0.15, "RPBE": -0.34}}]}, {"dose": "SiH2I2", "sum": "2 cyclo[CCCHCHCHCH]* + 4 SiH2I2(g) → 2 C6H6(g) + 2 SiI4(g) + 2 H2(g) + 2 Si*", "steps": [{"step": "SiH2I2(g) → SiH2I2*", "times": "4", "rev-vdW-DF2": [-2.84, 0.0, 4.7, 4.6, 4.6], "r²SCAN+rVV10": [-2.76, 0.0, 4.7, 4.6, 4.6], "optB88-vdW": [-2.7, 0.0, 4.7, 4.6, 4.6], "RPBE": [-1.42, 0.0, 4.7, 4.6, 4.6]}, {"step": "SiH2I2* → SiH2I* + I*", "times": "4", "note": "In DFT further bonds parted beyond its top.", "rev-vdW-DF2": [-0.01, 0.17, 10.6, 11.0, 11.2], "r²SCAN+rVV10": [-0.07, 0.16, 10.7, 11.0, 11.3], "optB88-vdW": [-0.14, 0.17, 10.7, 11.0, 11.3], "RPBE": [-0.19, 0.18, 10.6, 10.9, 11.1], "bonds_at_the_saddle": "Si–I 2.96 Å", "log10_prefactor": 12.5}, {"step": "SiH2I* → SiHI* + H*", "times": "4", "rev-vdW-DF2": [0.16, 0.23, 11.0, 11.4, 11.6], "r²SCAN+rVV10": [0.21, 0.24, 10.9, 11.2, 11.5], "optB88-vdW": [0.21, 0.32, 10.0, 10.6, 10.9], "RPBE": [0.29, 0.32, 10.1, 10.6, 10.9], "bonds_at_the_saddle": "Si–H 2.36 Å", "log10_prefactor": 13.4}, {"step": "SiHI* → SiI* + H*", "times": "4", "note": "Its top isn't a converged saddle, but is held where a learned potential's was. In DFT further bonds parted beyond its top.", "rev-vdW-DF2": [-0.14, 0.0, 13.0, 13.0, 12.9], "r²SCAN+rVV10": [-0.15, 0.04, 12.6, 12.6, 12.6], "optB88-vdW": [-0.13, 0.02, 12.8, 12.7, 12.7], "RPBE": [-0.13, 0.06, 12.3, 12.3, 12.4], "log10_prefactor": 13.0}, {"step": "cyclo[CCCHCHCHCH]* + H* → cyclo[CCHCHCHCHCH]*", "times": "2", "rev-vdW-DF2": [0.2, 0.54, 6.9, 7.9, 8.6], "r²SCAN+rVV10": [0.21, 0.57, 6.6, 7.6, 8.4], "optB88-vdW": [0.32, 0.64, 5.8, 7.0, 7.8], "RPBE": [0.47, 0.73, 4.8, 6.2, 7.1], "bonds_at_the_saddle": "C–H 1.66 Å", "log10_prefactor": 12.6}, {"step": "cyclo[CCHCHCHCHCH]* + H* → C6H6*", "times": "2", "rev-vdW-DF2": [-0.12, 0.6, 5.9, 7.1, 7.9], "r²SCAN+rVV10": [-0.13, 0.68, 5.1, 6.4, 7.3], "optB88-vdW": [-0.31, 0.61, 5.8, 7.0, 7.8], "RPBE": [-0.61, 0.61, 5.8, 7.0, 7.8], "bonds_at_the_saddle": "C–H 1.78 Å", "log10_prefactor": 12.4}, {"step": "C6H6* → C6H6(g)", "times": "2", "rev-vdW-DF2": [0.77, 0.77, 7.8, 9.1, 9.9], "r²SCAN+rVV10": [0.81, 0.81, 7.4, 8.7, 9.6], "optB88-vdW": [0.82, 0.82, 7.3, 8.6, 9.6], "RPBE": [-0.3, 0.0, 13.0, 13.1, 13.1], "log10_prefactor": 15.9}, {"step": "SiI* → Si* + I*", "times": "2", "note": "Its lowest proposed path had no saddle. Any further barrier is the height of a pose on that path over the lowest one.", "rev-vdW-DF2": [-0.36, 0.03, 11.9, 12.0, 12.0], "r²SCAN+rVV10": [-0.42, 0.0, 12.3, 12.2, 12.2], "optB88-vdW": [-0.4, 0.04, 11.8, 11.9, 11.9], "RPBE": [-0.36, 0.08, 11.4, 11.5, 11.6], "log10_prefactor": 12.2}, {"step": "SiI* + I* → SiI2*", "times": "2", "rev-vdW-DF2": [0.23, 0.24, 9.9, 10.4, 10.7], "r²SCAN+rVV10": [0.4, 0.4, 8.3, 9.0, 9.5], "optB88-vdW": [0.27, 0.28, 9.5, 10.0, 10.4], "RPBE": [0.38, 0.39, 8.3, 9.1, 9.6], "bonds_at_the_saddle": "I–Si 3.06 Å", "log10_prefactor": 12.5}, {"step": "SiI2* + I* → SiI3*", "times": "2", "rev-vdW-DF2": [0.27, 0.54, 6.8, 7.8, 8.5], "r²SCAN+rVV10": [0.19, 0.6, 6.2, 7.3, 8.1], "optB88-vdW": [0.27, 0.53, 6.9, 7.9, 8.6], "RPBE": [0.07, 0.56, 6.6, 7.6, 8.4], "bonds_at_the_saddle": "Si–I 2.93 Å", "log10_prefactor": 12.6}, {"step": "SiI3* + I* → SiI4*", "times": "2", "rev-vdW-DF2": [0.84, 1.14, 0.1, 2.2, 3.7], "r²SCAN+rVV10": [0.88, 1.19, -0.5, 1.7, 3.3], "optB88-vdW": [0.8, 1.08, 0.6, 2.6, 4.1], "RPBE": [0.85, 1.13, 0.2, 2.3, 3.7], "bonds_at_the_saddle": "I–Si 3.81 Å", "log10_prefactor": 12.2}, {"step": "SiI4* → SiI4(g)", "times": "2", "rev-vdW-DF2": [3.22, 3.22, -16.5, -10.7, -6.7], "r²SCAN+rVV10": [3.08, 3.08, -15.0, -9.5, -5.6], "optB88-vdW": [3.24, 3.24, -16.7, -10.8, -6.8], "RPBE": [1.49, 1.49, 2.0, 4.5, 6.3], "log10_prefactor": 17.6}, {"step": "2 H* → H2*", "times": "2", "values": "as above"}, {"step": "H2* → H2(g)", "times": "2", "values": "as above"}]}]}, "competing_reactions": {"fastest_steps_of_each_reactant_and_ligand": {"Mo(C6H6)2*": [{"step": "Mo(C6H6)2* → Mo(cyclo[CCHCHCHCHCH])(C6H6)* + H*", "values": "as above"}, {"step": "Mo(C6H6)2* → Mo(C6H6)2(g)", "rev-vdW-DF2": [0.92, 0.92, 7.2, 8.7, 9.7], "r²SCAN+rVV10": [0.98, 0.98, 6.6, 8.2, 9.3], "optB88-vdW": [0.99, 0.99, 6.4, 8.1, 9.2], "RPBE": [-0.3, 0.0, 13.0, 13.1, 13.1], "log10_prefactor": 16.8}, {"step": "Mo(C6H6)2* → Mo(C6H6)* + C6H6*", "note": "Its top is the highest of several saddles.", "rev-vdW-DF2": [-1.92, 1.25, 0.1, 2.2, 3.8], "r²SCAN+rVV10": [-2.0, 1.39, -1.3, 1.1, 2.7], "optB88-vdW": [-1.98, 1.3, -0.5, 1.8, 3.4], "RPBE": [-1.5, 1.9, -6.8, -3.5, -1.1], "bonds_at_the_saddle": "Mo–C 2.33 Å", "log10_prefactor": 13.3}], "SiH2I2*": [{"step": "SiH2I2* → SiH2I* + I*", "values": "as above"}, {"step": "SiH2I2* → SiHI2* + H*", "rev-vdW-DF2": [0.0, 7.1, 8.1, 8.8], "r²SCAN+rVV10": [0.02, 0.6, 6.5, 7.7, 8.5], "optB88-vdW": [-0.05, 0.48, 7.8, 8.7, 9.3], "RPBE": [0.02, 7.0, 8.1, 8.8], "bonds_at_the_saddle": "Si–H 3.36 Å", "log10_prefactor": 12.9}, {"step": "SiH2I2* → SiH2I2(g)", "rev-vdW-DF2": [2.84, 2.84, -13.0, -7.8, -4.2], "r²SCAN+rVV10": [2.76, 2.76, -12.1, -7.0, -3.6], "optB88-vdW": [2.7, 2.7, -11.5, -6.6, -3.1], "RPBE": [1.42, 1.42, 2.1, 4.7, 6.4], "log10_prefactor": 17.2}], "C6H6*": [{"step": "C6H6* → C6H6(g)", "values": "as above"}, {"step": "C6H6* → cyclo[CCHCHCHCHCH]* + H*", "rev-vdW-DF2": [0.12, 0.72, 6.0, 7.0, 7.6], "r²SCAN+rVV10": [0.13, 0.8, 5.1, 6.2, 7.0], "optB88-vdW": [0.31, 0.92, 3.9, 5.2, 6.2], "RPBE": [0.61, 1.22, 0.7, 2.6, 3.9], "bonds_at_the_saddle": "C–H 1.78 Å", "log10_prefactor": 13.3}]}, "the_precursor_alone": {"about": "One dose and purge of the precursor on the clean face at 400 °C, in rev-vdW-DF2's simulation.", "gases_given_off_less_taken_up_per_nm2": {"H2(g)": 4.9, "Mo(C6H6)2(g)": -1.9}, "left_on_each_nm2": {"CCHCHCCHC*": 2.1, "cyclo[CCCHCHCHCH]*": 1.7, "Si*": 0.87}, "one_of_its_routes": "3/7 MoSi2(s) + Mo(C6H6)2(g) → 2/7 Mo5Si3(s) + 2 cyclo[CCCHCHCHCH]* + 2 H2(g)", "steps": [{"step": "Mo(C6H6)2(g) → Mo(C6H6)2*", "values": "as above"}, {"step": "Mo(C6H6)2* → Mo(cyclo[CCHCHCHCHCH])(C6H6)* + H*", "values": "as above"}, {"step": "Mo(cyclo[CCHCHCHCHCH])(C6H6)* → Mo(C6H6)* + cyclo[CCHCHCHCHCH]*", "values": "as above"}, {"step": "Mo(C6H6)* → Mo(cyclo[CCHCHCHCHCH])* + H*", "values": "as above"}, {"step": "Mo(cyclo[CCHCHCHCHCH])* → Mo* + cyclo[CCHCHCHCHCH]*", "values": "as above"}, {"step": "cyclo[CCHCHCHCHCH]* → cyclo[CCCHCHCHCH]* + H*", "times": "2", "values": "as above"}, {"step": "2 H* → H2*", "times": "2", "values": "as above"}, {"step": "H2* → H2(g)", "times": "2", "values": "as above"}, {"step": "Mo* → Mo(s)", "values": "as above"}, {"step": "5/7 MoSi2(s) → 1/7 Mo5Si3(s) + Si*", "times": "3/5", "reaction_energy_eV": {"rev-vdW-DF2": 0.23, "r²SCAN+rVV10": 0.28, "optB88-vdW": 0.11, "RPBE": 0.3}}, {"step": "5/3 Mo(s) + Si* → 1/3 Mo5Si3(s)", "times": "3/5", "reaction_energy_eV": {"rev-vdW-DF2": -0.68, "r²SCAN+rVV10": -0.79, "optB88-vdW": -0.56, "RPBE": -0.77}}]}, "by_thermodynamics": {"about": "Each reactant's most favourable overall reaction by itself or with the film, whatever its rate, among the calculated solids and this network's gases, by rev-vdW-DF2's free energy at 300 °C.", "Mo(C6H6)2": {"reaction": "8/3 MoSi2(s) + Mo(C6H6)2(g) → 11/3 MoC(s) + 16/3 SiC(s) + 3 CH4(g)", "electronic energy, and free energy at 200, 300 and 400 °C with each gas at 1 bar, in eV": {"rev-vdW-DF2": [-5.93, -7.23, -7.42, -7.61], "r²SCAN+rVV10": [-6.38, -7.68, -7.87, -8.06], "optB88-vdW": [-6.71, -8.01, -8.2, -8.39], "RPBE": [-3.21, -4.51, -4.71, -4.9]}, "agreement": "The functionals agree on the sign at 300 °C, where they differ by up to 3.49 eV, or 50% of its mean size."}, "SiH2I2": {"reaction": "SiH2I2(g) → 1/2 Si(s) + 1/2 SiI4(g) + H2(g)", "electronic energy, and free energy at 200, 300 and 400 °C with each gas at 1 bar, in eV": {"rev-vdW-DF2": [-0.11, -0.29, -0.32, -0.35], "r²SCAN+rVV10": [-0.06, -0.24, -0.27, -0.3], "optB88-vdW": [-0.1, -0.27, -0.3, -0.34], "RPBE": [0.06, -0.11, -0.14, -0.17]}, "agreement": "The functionals agree on the sign at 300 °C, where they differ by up to 0.18 eV, or 70% of its mean size."}}, "decomposition_in_the_gas": {"method": "Single points in Gaussian bases in our DFT code, on PBE0-D3(BJ) structures, for the single steps that a search with the learned potential OrbMol-v2 found likeliest. Saddles have transition-state theory's rates, and bonds that break without one a ceiling, from rejoining at every collision. The rates are for 10 Pa of the vapour in 100 Pa of N2, and are forward ones alone, so less is lost where the products rejoin. Surfaces, chains and routes of several steps aren't counted, and can be far faster. Against 5 measured rates of silanes' and aluminium alkyls' eliminations at high pressure, the rates were off by a mean factor of 18.1 in ωB97M-V, 19.8 in PBE0-D3(BJ) and 86.0 in r²SCAN-D4. As free-energy barriers, in ωB97M-V, 8 differences between them of over 0.2 eV (0.68 on average) were 29% off, and 100% had the right sign. So ωB97M-V missed our pass mark (tenfold, with differences under 50% off and 85% right in sign). No transition metal's rate was checked, nor the slowing at low pressure. These rates aren't in the simulation.", "Mo(C6H6)2": {"fastest_at_400_°C": "Mo(C6H6)2 → Mo(C6H6) + C6H6", "doubts": ["Some of these results are doubtful; see the notes after them."], "log10 of a ceiling on the calculated channels' forward rate per second at 200, 300 and 400 °C": {"ωB97M-V": [-17.1, -10.8, -6.5], "PBE0-D3(BJ)": [-18.5, -12.0, -7.5], "r²SCAN-D4": [-19.0, -12.4, -7.8], "ωB97M(2)": [-22.4, -15.2, -10.2], "CCSD(T)": [-21.3, -14.3, -9.4]}, "notes_on_the_results": {"doubts": ["ωB97M-V's energy of Mo(C6H6)2 → Mo(C6H6) + C6H6 is 38 kJ/mol below CCSD(T)'s 370 (both electronic), so the main value is unsure."]}}, "SiH2I2": {"fastest_at_400_°C": "SiH2I2 → SiHI + HI", "log10 of the calculated channels' forward rate per second at 200, 300 and 400 °C": {"ωB97M-V": [-13.2, -8.7, -5.7], "PBE0-D3(BJ)": [-14.2, -9.5, -6.2], "r²SCAN-D4": [-14.1, -9.3, -6.1], "ωB97M(2)": [-13.8, -9.3, -6.1], "CCSD(T)": [-13.5, -9.0, -5.8]}}}}, "simulated_growth": {"about": "Simulated every 25 °C. Growth is the metal's atoms a nm² in the last cycle, and counts from 0.15. It's unlimited, as in chemical vapour deposition, if it's over 30 or if a dose of the precursor by itself still deposits over a quarter as much after 200 to 1,900 s of it, on the shared steps, which lack any traps or routes that this cycle's add. That deposit may then still be changing, by tenfold or more. What one reactant deposits otherwise is named at about that share, and etching is a net loss of the metal. Such rates assume an endless supply of gas. Self-limited growth needn't be saturated, since the cycle may clear the residues that stop a reactant by itself. A window is where growth is self-limited, the metal's share of the deposit is within 9 at.% of the film's, the precursor doesn't go on depositing with its residues, and no foreign solid is named. One is named only if it's favoured at the end of every dose (in unlimited growth, of the precursor's), among the elements and the incomplete set of compounds, nearly all binary, that were calculated. The face also has to hold over one atom a nm² of each of its foreign elements, even if only in whole ligands, so a solid may be favoured within a window too. Of several, the one that gains most for each of its atoms is named, though another may be more stable. All four functionals put every checked deposition from a halide, a carbonyl or RuO4 too far uphill, by about half of its enthalpy's mean size, so a lack of growth, or etching, may be false even where they agree.", "doubt": "The precursor's carbon has no sink in the model's main runs, so any that stays shuts the face, and limits the growth by assumption. A lack of deposition by the precursor alone, or a window's upper end, is therefore no sign that it's stable. In the other limit, if its carbon can also become graphite with no barrier, which may be too easy, the precursor alone first goes on depositing at 475 °C in rev-vdW-DF2. Only bare C atoms and chains become graphite, so any other fragments can jam the face, and delay that by over 100 K.", "rev-vdW-DF2": {"outcomes": {"50 to 125 °C": "no growth of MoSi2", "150 to 225 °C": "no growth of MoSi2, with solid SiC favoured", "250 to 650 °C": "no growth of MoSi2, with solid C favoured"}, "°C": [100, 150, 200, 250, 300, 350, 400], "Mo in a cycle": [0, 0.007, 0, 0, 0, 0, 0], "Si in a cycle": [0, 0.014, 0, 0, 0, 0, 0], "Mo from the precursor alone, with no sink for its carbon": [0, 0.0055, 0, 0, 0, 0, 0], "Mo from the precursor alone, if its residues can form solids, and its carbon graphite, with no barrier": [0, 0.0055, 0, 0, 0, 0, 0], "still_changing_in_the_last_cycle": "150 °C", "C left in broken ligands by its first dose": [18, 20, 20, 22, 23, 23, 23], "at_400_°C_where_the_cycles_give_no_growth": {"left_on_each_nm2": {"Si*": 14, "CCHCHCCHC*": 3.8}, "most_limiting_step": "The face is still slowly filling with C, of which the doses remove less than they bring."}}, "r²SCAN+rVV10": {"outcomes": {"50 to 125 °C": "no growth of MoSi2", "150 to 250 °C": "no growth of MoSi2, with solid SiC favoured", "275 to 325 °C": "no growth of MoSi2, with solid C favoured", "350 °C": "no growth of MoSi2, with solid SiC favoured", "375 to 650 °C": "no growth of MoSi2, with solid C favoured"}, "°C": [100, 150, 200, 250, 300, 350, 400], "Mo in a cycle": [0, 0, 0.0069, 0, 0, 0, 0], "Si in a cycle": [0, 0, 0.014, 0, 0, 0, 0], "Mo from the precursor alone, with no sink for its carbon": [0, 0, 0, 0.011, 0, 0, 0], "Mo from the precursor alone, if its residues can form solids, and its carbon graphite, with no barrier": [0, 0, 0, 0.011, 0, 0, 0], "still_changing_in_the_last_cycle": "225 °C", "C left in broken ligands by its first dose": [13, 18, 20, 20, 21, 23, 23], "at_400_°C_where_the_cycles_give_no_growth": {"left_on_each_nm2": {"Si*": 14, "CCHCHCCHC*": 3.8}, "most_limiting_step": "The face is still slowly filling with C, of which the doses remove less than they bring."}}, "optB88-vdW": {"outcomes": {"50 to 100 °C": "no growth of MoSi2", "125 to 225 °C": "no growth of MoSi2, with solid SiC favoured", "250 to 275 °C": "no growth of MoSi2, with solid C favoured", "300 to 325 °C": "no growth of MoSi2, with solid SiC favoured", "350 to 650 °C": "no growth of MoSi2, with solid C favoured"}, "°C": [100, 150, 200, 250, 300, 350, 400], "Mo in a cycle": [0, 0.0065, 0, 0, 0, 0, 0], "Si in a cycle": [0, 0.013, 0, 0, 0, 0, 0], "Mo from the precursor alone, with no sink for its carbon": [0, 0, 0.0072, 0, 0, 0, 0], "Mo from the precursor alone, if its residues can form solids, and its carbon graphite, with no barrier": [0, 0, 0.0072, 0, 0, 0, 0], "still_changing_in_the_last_cycle": "175 °C", "C left in broken ligands by its first dose": [13, 20, 20, 21, 23, 23, 23], "at_400_°C_where_the_cycles_give_no_growth": {"left_on_each_nm2": {"Si*": 14, "CCHCHCCHC*": 3.8}, "most_limiting_step": "The face is still slowly filling with C, of which the doses remove less than they bring."}}, "RPBE": {"outcomes": {"50 to 625 °C": "no growth of MoSi2", "650 °C": "no growth of MoSi2, with solid SiC favoured"}, "°C": [100, 150, 200, 250, 300, 350, 400], "Mo in a cycle": [0, 0, 0, 0, 0, 0, 0], "Si in a cycle": [0, 0, 0, 0, 0, 0, 0], "Mo from the precursor alone, with no sink for its carbon": [0, 0, 0, 0, 0, 0, 0], "Mo from the precursor alone, if its residues can form solids, and its carbon graphite, with no barrier": [0, 0, 0, 0, 0, 0, 0], "C left in broken ligands by its first dose": [0, 0, 0, 0, 0, 0, 0], "at_400_°C_where_the_cycles_give_no_growth": {"left_on_each_nm2": {"Si*": 14}, "most_limiting_step": "Mo(C6H6)2* → Mo(cyclo[CCHCHCHCHCH])(C6H6)* + H*, in the dose and purge of Mo(C6H6)2. Its barrier on the bare face is 0.61 eV. Made ten times faster both ways, it raises the growth a few cycles later from 2e-05 to 0.0002, the most of 26 tried that pile up no residue. Over the last 20 of 200 more cycles the mean growth is 0.00016 with that haste, and 1.9e-05 without."}}, "rev-vdW-DF2, if every adsorbate crowds every other": {"50 to 175 °C": "no growth of MoSi2", "200 to 250 °C": "no growth of MoSi2, with solid SiC favoured", "275 to 650 °C": "no growth of MoSi2, with solid C favoured"}, "rev-vdW-DF2, if a metal atom can join or leave the film with one halogen, as at a kink": {"50 to 125 °C": "no growth of MoSi2", "150 to 225 °C": "no growth of MoSi2, with solid SiC favoured", "250 to 650 °C": "no growth of MoSi2, with solid C favoured"}}, "one_simulated_cycle": {"about": "Cycle 100 of rev-vdW-DF2's simulation at 400 °C, on each nm². Only the largest amounts are given.", "doses": [{"dose": "Mo(C6H6)2", "gases_given_off_less_taken_up": {}, "left_after_its_purge": {"Si*": 14, "CCHCHCCHC*": 3.8}, "change_in_solids": {}}, {"dose": "SiH2I2", "gases_given_off_less_taken_up": {"H2(g)": 0.019, "SiH2I2(g)": -0.019, "SiI2(g)": 0.019}, "left_after_its_purge": {"Si*": 14, "CCHCHCCHC*": 3.8}, "change_in_solids": {}}]}, "simulated_window_up_to_400_°C": {"rev-vdW-DF2": "none", "r²SCAN+rVV10": "none", "optB88-vdW": "none", "RPBE": "none", "agreement": "No functional has one.", "rev-vdW-DF2, if every adsorbate crowds every other": "none", "rev-vdW-DF2, if a metal atom can join or leave the film with one halogen, as at a kink": "none"}}